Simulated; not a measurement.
{"formula": "V2O3", "space_group": "C2/c", "property": "electric field gradients and quadrupole couplings", "method": {"name": "r²SCAN+U (U = 1 eV on V)", "program": "dft", "known_error": "In our tests on 74 crystals, none a known magnet or with a U, 83 quadrupole couplings lay typically 10% from the measured ones, but small ones can be far off, and in four salts with nearly degenerate d orbitals Fe's Mössbauer splittings were mostly 1.6 to 3 times too large."}, "notes": ["The gradients are for atoms at rest. Vzz is the tensor's principal value of largest size. A coupling is the size of eQVzz/h, for the isotope's tabulated quadrupole moment Q (Stone, IAEA, INDC(NDS)-0833, 2021). A site's number counts its element's sites in the structure's order.", "The gradients are those of the magnetic state, whose order, uneven filling of the orbitals or slight distortion can give a site a gradient or an asymmetry that the structure's symmetry forbids. Where it makes a site's atoms differ, the largest is given. An NQR line leaves out the hyperfine field of that order, which would split it.", "The remaining notes are on the crystal's structure and ground state.", "In our tests on oxides, the gap in r²SCAN with a U missed measured ones by 0.5 eV on average, and was about as often too wide as too narrow.", "r²SCAN+U can choose the wrong magnetic order, or give one to a crystal that really has none."], "caution": "Some of these results are doubtful; see the notes after them.", "structure": {"cell": {"a": 8.631, "b": 5.074, "c": 5.545, "beta": 123.34}, "sites": [["V", "8f", 0.0955, 0.2469, 0.0482], ["O", "4e", 0, 0.0696, 0.25], ["O", "8f", 0.1527, 0.4, 0.7579]], "relaxed_in": "r²SCAN+U (U = 1 eV on V)", "starting_structure": "a measured one from the Crystallography Open Database"}, "values": {"sites": {"V": {"Vzz_1e21_V_per_m2": -6.27, "asymmetry": 0.55, "Vzz_axis": "at 74° to its shortest bond (to O)", "isotope": "51V", "quadrupole_coupling_size_MHz": 7.89, "highest_NQR_line_MHz": 1.64}, "O1": {"Vzz_1e21_V_per_m2": -2.32, "asymmetry": 0.87, "isotope": "17O", "quadrupole_coupling_size_MHz": 1.44, "highest_NQR_line_MHz": 0.388}, "O2": {"Vzz_1e21_V_per_m2": -3.93, "asymmetry": 0.27, "isotope": "17O", "quadrupole_coupling_size_MHz": 2.43, "highest_NQR_line_MHz": 0.72}}}, "ground_state": {"method": "r²SCAN+U", "program": "dft", "energy_above_hull_meV_per_atom": 0, "magnetic_order": "antiferromagnetic", "kind_of_order_is_decided_in_this_method": false}, "notes_on_the_results": {"notes": ["By Löwdin's projections, V's d orbitals hold 3.30 electrons, and dxy + dx²−y² − (dxz + dyz)/2 − dz² is −0.58, with z along the axis of Vzz. These counts move charge from anions to cations, so they compare only between sites with like neighbours, and to about 0.03 electron. A positive imbalance makes Vzz more positive, but uneven p orbitals, which aren't counted, often outweigh it.", "Where the asymmetry is near 1, Vzz's sign and axis say little.", "The remaining notes are on the crystal's structure and ground state.", "The magnetic order is undecided, since the states that were compared may fill their orbitals differently.", "Against the structure on which the magnetic orders were first compared, the lowest one's relaxation strains the crystal by up to 2.5% and shifts atoms by up to 0.07 Å.", "The electrons with a U may settle in several states, and this is the lowest that a search found in this cell."]}, "run_times": {"this_property": ["r²SCAN+U single point with electric field gradients (20 atoms, 200 k-points, spin-polarised): 69 s on 16 vCPUs (Intel Xeon).", "r²SCAN+U single point (20 atoms, 200 k-points, spin-polarised): 97 s on 16 vCPUs (AMD EPYC).", "Together these used 44 vCPU-minutes."]}}